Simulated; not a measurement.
{"formula": "CaMnO2", "space_group": "R-3m", "property": "altermagnetism and spin splitting", "method": {"name": "r²SCAN+U (U = 1.7 eV on Mn)", "program": "dft", "known_error": "Its classing of a given order agreed with a second analysis for all 137 antiferromagnets in our tests, so it is as sure as the calculated order and structure."}, "notes": ["These values belong to the calculated collinear order, which may well not be the real one, and another order would have others.", "The remaining notes are on the crystal's structure and ground state.", "In our tests on oxides of divalent Mn or Ni, the gap in r²SCAN with a U was mostly too narrow, by up to 1.8 eV.", "r²SCAN+U can choose the wrong magnetic order, or give one to a crystal that really has none."], "caution": "The crystal's structure or ground state is in some doubt; see the notes after the results.", "values": {"is_altermagnet": false, "largest_spin_moment_within_a_sphere_μB": 4.31}, "structure": {"cell": {"a": 3.277, "c": 15.836}, "sites": [["Ca", "3a", 0, 0, 0], ["Mn", "3b", 0, 0, 0.5], ["O", "6c", 0, 0, 0.2457]], "relaxed_in": "r²SCAN+U (U = 1.7 eV on Mn)", "starting_structure": "a calculated one from the Materials Project"}, "ground_state": {"method": "r²SCAN+U", "program": "dft", "energy_above_hull_meV_per_atom": 23, "magnetic_order": "antiferromagnetic"}, "notes_on_the_results": {"notes": ["In the calculated order, spins are opposed in 2/3 of the Mn–Mn pairs at 3.28 Å. The real crystal's pattern can be another.", "It isn't an altermagnet, since a translation takes one spin's atoms to the other's, which makes the two spins' bands the same at every k-point. None of the orders that were searched is one.", "The remaining notes are on the crystal's structure and ground state.", "In its magnetic order, a distortion shifts atoms by up to 0.02 Å, which is averaged out in the structure that is given."]}}